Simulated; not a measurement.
{"formula": "CaGeO3", "space_group": "Pnma", "property": "point defect", "of": {"defect": "Cl on O's site", "site": ["O", "4c", 0.4882, 0.25, 0.5676]}, "method": {"name": "r²SCAN supercell at one k-point, searched from several starting structures in PBEsol, relaxed in VASP, given its energies by single points in our DFT code, corrected for its size, and set against HSE06's band edges", "program": "VASP 6.6.1 for the supercells' structures, with our DFT code for their energies, our DFT code for the band edges and the permittivity, and pydefect 0.10.1 for the correction", "known_error": "Twenty donors' levels were 0.15 eV from measured ones on average, but the seven deeper than 0.1 eV were 0.4 off and the worst 1.4; formation energies were 0.5 eV off for Schottky and Frenkel pairs, nearly all in halides, and a like calculation of neutral oxygen vacancies was 0.8 eV off. All those tests but the oxygen vacancies' had VASP's energies for the supercells, and not our DFT code's. The cells weren't relaxed again in our DFT code, which would usually change the energies only slightly."}, "notes": ["Charges from +1 to −1 were calculated, in a supercell of 80 atoms whose images lie 10.5 Å apart. There, at one mean-value k-point, away from Γ, VASP relaxed eleven defect structures with PBEsol, and then, with r²SCAN, the best at each charge that the defect held. A relaxation stops, often at its first step in the second functional, once it is predicted to gain under 4 meV more in the first or 8 meV in the second, and that gain is counted. One that runs out of steps may have up to 50 meV left. The size correction (after Kumagai and Oba) uses a static permittivity of 17.1 to 19.0 by axis. Of two sites it is on the one that is lowest at a charge of +1, by 0.04 eV in PBEsol. Its other charges were started only there, and on another site its levels may differ.", "The remaining notes are on the crystal's structure and ground state.", "A real form can lie above another if it is made at high pressure or temperature. DFT can also misrank two forms, as r²SCAN puts rutile above anatase, and hcp Co above bcc.", "The gap in r²SCAN is typically 20 to 30% too narrow, by our tests."], "caution": "Some of these results are doubtful; see the notes after them.", "values": {"host_band_gap_eV": 3.88, "stable_charges": [1, 0], "further_charges_may_be_stable": true, "transition_levels": [{"charges": "+1/0", "above_valence_band_eV": 3.86, "below_conduction_band_eV": 0.02, "kind": "shallow donor"}], "formation_energy_with_fermi_level_at_valence_band_top_eV": {"+1": 0.42, "0": 4.29}, "formation_energy_with_fermi_level_in_mid_gap_eV": 2.36, "growth_for_these_energies": {"favours_the_defect": "most", "chemical_potentials_from_elements_at_0_K_eV": {"Cl": -2.03, "O": -2.82}, "in_equilibrium_with": ["the phases into which the crystal would decompose, in its place", "elemental Ge", "solid Ca₂GeO₄ from the Materials Project", "solid CaCl₂ from the Materials Project"]}}, "structure": {"cell": {"a": 5.285, "b": 7.449, "c": 5.261}, "sites": [["Ca", "4c", 0.035, 0.25, 0.493], ["Ge", "4a", 0, 0, 0], ["O", "4c", 0.4882, 0.25, 0.5676], ["O", "8d", 0.2145, 0.5351, 0.7136]], "relaxed_in": "r²SCAN", "starting_structure": "a calculated one from the Materials Project"}, "ground_state": {"method": "r²SCAN", "program": "our DFT code", "energy_above_hull_meV_per_atom": 65, "magnetic_order": "none"}, "notes_on_the_results": {"notes": ["Aligned by the mean electrostatic potential, HSE06's valence-band top lies 0.83 eV below r²SCAN's, and its conduction-band bottom 0.21 eV above r²SCAN's, whose gap is 2.85 eV with the supercell's settings. Unless it is said below, a deep level stays put while those edges move, so its depth changes by that edge's shift.", "The formation energies and levels are from single points in our DFT code with r²SCAN, at the same k-point, on the structures that VASP relaxed: the perfect cell's and the defect's at a charge of +1. The elements' energies are our DFT code's too, as the chemical potentials are. The structures, the spins, the orbitals that decide which states count and the band masses are VASP's. So are r²SCAN's own gap and band edges above.", "The level (+1/0) is shallow: no deeper state of its electron was found by a search that began in PBEsol, and a hydrogen-like model with a calculated band mass of 0.51 free-electron masses binds it by roughly 0.021 eV.", "At a charge of +1, it has 2 Ge at 2.23 Å, 4 Ca at 2.47 to 3.20 Å and 2 O at 2.71 Å, where O had 2 Ge at 1.90 Å, 4 Ca at 2.32 to 2.96 Å and 2 O at 2.70 Å.", "These energies put the crystal 56 meV per atom above its competing phases of other formulas, so it is taken as level with them, which narrows the chemical potentials' range or fixes them.", "At a charge of −1 the extra electrons spread widely from each of the search's usual starting structures that settled in PBEsol, whose conduction band lies too low. So four distorted starting structures were relaxed again at a k-point where that band lies 0.58 eV higher. None gave a settled structure with those electrons localised in the gap. A DX centre isn't ruled out.", "Cl₂ and O₂ are taken as no richer than at 1000 K and 1 bar, and all else is at 0 K. No growth is in equilibrium with so unstable a crystal. Its own atoms' chemical potentials are on average 0.06 eV higher than those that are used, and one element's may be many times that, which would shift the formation energies, but not the levels. The supercell's shape and volume were held, and the strain around this Cl reaches its images, so the formation energies may be too high or too low.", "Only the nearest neighbours are listed, so longer bonds may be left out. HSE06 often makes so wide a gap too narrow, by a few tenths of an eV or, in the widest, by over 2 eV, so levels may lie further from one edge or both than is given, and one just inside the true gap may be missed. The edges' error also passes into the formation energies of charged states, and of those with a shallow or localised carrier.", "The remaining notes are on the crystal's structure and ground state.", "The crystal lies 65 meV per atom above another structure of this formula, one from the Materials Project in space group I4_1/a."]}, "run_times": {"this_property": ["Our DFT code, r²SCAN single point, 3 runs: from 9 s (20 atoms, 54 k-points) to 26 s (80 atoms, 1 k-point) on 4 vCPUs, summing to 57 s.", "Our DFT code, HSE06 single point (20 atoms, 54 k-points): 46 s on 16 vCPUs (AMD EPYC).", "Our DFT code, r²SCAN single point with band energies (20 atoms, 96 k-points, bands at 4 k-points): 15 s on 4 vCPUs (AMD EPYC).", "Our DFT code, r²SCAN DFPT Γ-point phonons, permittivity and Born charges with their ground state (20 atoms, 72 k-points, further k-points of its own for the field's response): 61 s on 16 vCPUs (AMD EPYC).", "pydefect, finite-size charge corrections, 11 runs: 2 to 3 s each on 4 vCPUs, summing to 25 s.", "Its runs, timed or not, include those on the perfect crystal, and any on an element, but not those behind its hull of competing phases."]}}